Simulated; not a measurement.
{"series": "Capture at the (0/-1) level of defects on a site of Al in α-Al₂O₃", "what_changes": "the atom that is put in", "about": "These values are gathered from the members' own records, and the series may have further members that aren't given here. A pair of members is compared in the methods that have both. The methods disagree on it if two put it in opposite orders, each by more than any stated margin, and it's otherwise too close to tell if one is within that margin. Signs are counted likewise. A percentage is null where the mean size is within the margin. Agreement between methods doesn't show that they're right.", "quantities": [{"quantity": "the level above the valence band, in eV", "methods_and_checks": ["DFT, in supercells of 120 to 224 sites, with the screened hybrid HSE06, r²SCAN with 1/ε∞ of exact exchange (DD-r²SCAN), the middle-range hybrid HISS and plain r²SCAN. Each has its own band edges and its own curves, along the line between the two charges' minima. A small v is a vacancy. HSE06's levels passed their lab check, missing 55 measured ones, mostly in Si, Ge and GaN, by 0.13 eV on average (10% of the gap), while HISS's and r²SCAN's failed it. HSE06's differences within a host missed by 0.14 eV, nearly their own mean size, its only three in oxides were about 0.4 eV too shallow, and no gate oxide or silicon nitride was checked."], "members": [{"member": "v_Al", "note": "Its own record has further notes.", "DD-r²SCAN": 2.6, "HISS": 2.06}, {"member": "Li_Al", "note": "Its own record has further notes.", "DD-r²SCAN": 1.91, "HISS": 1.72, "r²SCAN": 0.04}, {"member": "Be_Al", "DD-r²SCAN": 2.26, "HISS": 1.71}, {"member": "C_Al", "note": "Its own record has further notes. In C_Al(0), C has left its site. In C_Al(-1), C has left its site.", "DD-r²SCAN": 6.25, "HISS": 5.78, "r²SCAN": 4.24}, {"member": "Na_Al", "note": "Its own record has further notes.", "DD-r²SCAN": 2.16, "HISS": 1.62}, {"member": "Mg_Al", "DD-r²SCAN": 1.73, "HISS": 1.18}, {"member": "P_Al", "note": "Its own record has further notes.", "DD-r²SCAN": 7.1, "HISS": 6.78, "r²SCAN": 5.19}, {"member": "Ca_Al", "DD-r²SCAN": 1.93, "HISS": 1.4, "r²SCAN": 0.42}, {"member": "Sc_Al", "DD-r²SCAN": 8.65, "HISS": 8.2, "r²SCAN": 6.87}, {"member": "V_Al", "DD-r²SCAN": 5.91, "HISS": 5.56, "r²SCAN": 4.35}, {"member": "Cr_Al", "DD-r²SCAN": 6.85, "HISS": 6.35, "r²SCAN": 5.5}, {"member": "Mn_Al", "note": "Its own record has further notes.", "DD-r²SCAN": 4.55, "HISS": 4.23, "r²SCAN": 3.42}, {"member": "Fe_Al", "DD-r²SCAN": 5.33, "HISS": 4.52, "r²SCAN": 3.72}, {"member": "Ni_Al", "note": "Its own record has further notes.", "DD-r²SCAN": 2.58, "HISS": 2.44, "r²SCAN": 1.89}, {"member": "Cu_Al", "DD-r²SCAN": 3.37, "HISS": 2.8, "r²SCAN": 2.36}, {"member": "Zn_Al", "note": "Its own record has further notes.", "DD-r²SCAN": 1.99, "r²SCAN": 0.76}, {"member": "Ga_Al", "note": "-1 is never the stable charge.", "DD-r²SCAN": 9.09, "HISS": 8.66, "r²SCAN": 6.98}, {"member": "Ge_Al", "note": "0 is never the stable charge.", "DD-r²SCAN": 6.43, "HISS": 5.91, "r²SCAN": 4.52}, {"member": "As_Al", "note": "Its own record has further notes.", "DD-r²SCAN": 6.9, "HISS": 6.57, "r²SCAN": 5.23}, {"member": "Zr_Al", "DD-r²SCAN": 8.42, "HISS": 8.08, "r²SCAN": 6.55}, {"member": "Nb_Al", "DD-r²SCAN": 7.17, "HISS": 6.85, "r²SCAN": 5.38}, {"member": "Mo_Al", "note": "Its own record has further notes.", "DD-r²SCAN": 7.86, "HISS": 7.35, "r²SCAN": 5.98}, {"member": "Tc_Al", "DD-r²SCAN": 6.55, "HISS": 6.08, "r²SCAN": 4.78}, {"member": "Ru_Al", "DD-r²SCAN": 5.37, "HISS": 4.93, "r²SCAN": 3.68}, {"member": "Rh_Al", "DD-r²SCAN": 6.15, "HISS": 5.81, "r²SCAN": 4.66}, {"member": "Pd_Al", "note": "Its own record has further notes.", "DD-r²SCAN": 4.22, "HISS": 3.97, "r²SCAN": 2.98}, {"member": "Ag_Al", "note": "Its own record has further notes.", "DD-r²SCAN": 3.75, "HISS": 3.26, "r²SCAN": 2.4}, {"member": "Cd_Al", "note": "Its own record has further notes.", "DD-r²SCAN": 2.12, "HISS": 1.59}, {"member": "In_Al", "note": "-1 is never the stable charge.", "DD-r²SCAN": 8.71, "HISS": 8.36, "r²SCAN": 6.64}, {"member": "Sn_Al", "note": "0 is never the stable charge.", "DD-r²SCAN": 6.95, "HISS": 6.47, "r²SCAN": 4.98}, {"member": "Sb_Al", "DD-r²SCAN": 7.81, "HISS": 7.45, "r²SCAN": 6.03}, {"member": "Hf_Al", "note": "Its own record has further notes.", "DD-r²SCAN": 8.71, "HISS": 8.25, "r²SCAN": 6.69}, {"member": "Ta_Al", "DD-r²SCAN": 7.81, "HISS": 7.48, "r²SCAN": 5.97}, {"member": "W_Al", "note": "Its own record has further notes. ", "DD-r²SCAN": 8.35, "HISS": 7.91, "r²SCAN": 6.36}, {"member": "Re_Al", "note": "Its own record has further notes.", "DD-r²SCAN": 7.17, "HISS": 6.76, "r²SCAN": 5.29}, {"member": "Os_Al", "DD-r²SCAN": 6.01, "HISS": 5.62, "r²SCAN": 4.21}, {"member": "Ir_Al", "note": "Its own record has further notes.", "DD-r²SCAN": 7.3, "HISS": 7.02, "r²SCAN": 5.59}, {"member": "Pt_Al", "DD-r²SCAN": 5.54, "HISS": 5.31, "r²SCAN": 4.02}, {"member": "Au_Al", "note": "Its own record has further notes.", "DD-r²SCAN": 4.65, "HISS": 4.21, "r²SCAN": 3.07}, {"member": "Hg_Al", "note": "Its own record has further notes.", "DD-r²SCAN": 2.65, "r²SCAN": 1.36}, {"member": "Pb_Al", "DD-r²SCAN": 5.37, "HISS": 4.93, "r²SCAN": 3.55}, {"member": "Bi_Al", "DD-r²SCAN": 8.08, "HISS": 7.72, "r²SCAN": 6.29}]}, {"quantity": "the mean of the two charges' relaxation energies, in eV", "methods_and_checks": ["DFT, in supercells of 120 to 224 sites, with the screened hybrid HSE06, r²SCAN with 1/ε∞ of exact exchange (DD-r²SCAN), the middle-range hybrid HISS and plain r²SCAN. Each has its own band edges and its own curves, along the line between the two charges' minima. A small v is a vacancy. These missed their lab check: 20 in HSE06, mostly in GaN, were too large by 0.17 eV on average (53% of their mean), as an offset and not a factor, though changes within a host were good to 28%."], "members": [{"member": "v_Al", "note": "Its own record has further notes.", "DD-r²SCAN": 1.54, "HISS": 1.54, "r²SCAN": 0.62}, {"member": "Li_Al", "note": "Its own record has further notes. HSE06's and HISS's rest on an extended curve.", "DD-r²SCAN": 4.33, "HISS": 4.51}, {"member": "Be_Al", "note": "HSE06's and r²SCAN's rest on an extended curve."}, {"member": "C_Al", "note": "Its own record has further notes. In C_Al(0), C has left its site. In C_Al(-1), C has left its site.", "DD-r²SCAN": 2.89, "HISS": 2.87, "r²SCAN": 2.66}, {"member": "Na_Al", "note": "Its own record has further notes. r²SCAN's rests on an extended curve.", "DD-r²SCAN": 1.58, "HISS": 1.57}, {"member": "Mg_Al", "note": "HSE06's, DD-r²SCAN's, HISS's and r²SCAN's rest on an extended curve.", "DD-r²SCAN": 1.64}, {"member": "P_Al", "note": "Its own record has further notes. HSE06's, DD-r²SCAN's, HISS's and r²SCAN's rest on an extended curve.", "DD-r²SCAN": 3.41, "HISS": 3.48, "r²SCAN": 2.84}, {"member": "Ca_Al", "note": "HSE06's and r²SCAN's rest on an extended curve.", "HISS": 1.65, "r²SCAN": 0.73}, {"member": "Sc_Al", "note": "HSE06's and r²SCAN's rest on an extended curve.", "DD-r²SCAN": 1.23, "r²SCAN": 1.03}, {"member": "V_Al", "DD-r²SCAN": 1.23, "HISS": 1.23, "r²SCAN": 1.12}, {"member": "Cr_Al", "DD-r²SCAN": 1.72, "HISS": 1.73}, {"member": "Mn_Al", "note": "Its own record has further notes.", "HISS": 1.78}, {"member": "Fe_Al", "DD-r²SCAN": 1.21}, {"member": "Ni_Al", "note": "Its own record has further notes.", "DD-r²SCAN": 1.38, "r²SCAN": 1.15}, {"member": "Cu_Al", "DD-r²SCAN": 1.29, "r²SCAN": 1.06}, {"member": "Zn_Al", "note": "Its own record has further notes. r²SCAN's rests on an extended curve.", "HISS": 1.36, "r²SCAN": 0.73}, {"member": "Ga_Al", "note": "-1 is never the stable charge. HSE06's, DD-r²SCAN's, HISS's and r²SCAN's rest on an extended curve.", "DD-r²SCAN": 2.12, "r²SCAN": 1.71}, {"member": "Ge_Al", "note": "0 is never the stable charge.", "DD-r²SCAN": 1.86, "r²SCAN": 1.65}, {"member": "As_Al", "note": "Its own record has further notes.", "DD-r²SCAN": 2.54, "HISS": 2.52, "r²SCAN": 2.16}, {"member": "Zr_Al", "note": "r²SCAN's rests on an extended curve.", "HISS": 1.18, "r²SCAN": 1.12}, {"member": "Nb_Al", "DD-r²SCAN": 1.15, "HISS": 1.15, "r²SCAN": 1.08}, {"member": "Mo_Al", "note": "Its own record has further notes.", "DD-r²SCAN": 1.21, "HISS": 1.23, "r²SCAN": 1.17}, {"member": "Tc_Al"}, {"member": "Ru_Al", "DD-r²SCAN": 1.13}, {"member": "Rh_Al", "DD-r²SCAN": 1.67, "HISS": 1.68}, {"member": "Pd_Al", "note": "Its own record has further notes.", "DD-r²SCAN": 1.54, "HISS": 1.57, "r²SCAN": 1.3}, {"member": "Ag_Al", "note": "Its own record has further notes.", "DD-r²SCAN": 1.26, "HISS": 1.27, "r²SCAN": 1.08}, {"member": "Cd_Al", "note": "Its own record has further notes.", "DD-r²SCAN": 1.23, "HISS": 1.18}, {"member": "In_Al", "note": "-1 is never the stable charge. HSE06's, DD-r²SCAN's, HISS's and r²SCAN's rest on an extended curve.", "DD-r²SCAN": 1.68, "HISS": 1.71}, {"member": "Sn_Al", "note": "0 is never the stable charge.", "DD-r²SCAN": 1.65, "HISS": 1.68, "r²SCAN": 1.48}, {"member": "Sb_Al", "note": "HSE06's and r²SCAN's rest on an extended curve.", "DD-r²SCAN": 2.07, "HISS": 2.02, "r²SCAN": 1.78}, {"member": "Hf_Al", "note": "Its own record has further notes. In HSE06 and r²SCAN the relaxation energy of Hf_Al(-1) is from a calculated point that the curves leave out, where the carrier has partly spread.", "DD-r²SCAN": 2.38, "HISS": 2.36, "r²SCAN": 2.0}, {"member": "Ta_Al", "DD-r²SCAN": 1.13, "HISS": 1.15}, {"member": "W_Al", "note": "Its own record has further notes. ", "DD-r²SCAN": 1.35, "HISS": 1.32, "r²SCAN": 1.35}, {"member": "Re_Al", "note": "Its own record has further notes.", "DD-r²SCAN": 1.19, "HISS": 1.16}, {"member": "Os_Al", "DD-r²SCAN": 1.17, "HISS": 1.17}, {"member": "Ir_Al", "note": "Its own record has further notes.", "DD-r²SCAN": 1.93, "HISS": 1.93, "r²SCAN": 1.76}, {"member": "Pt_Al", "DD-r²SCAN": 1.79, "r²SCAN": 1.58}, {"member": "Au_Al", "note": "Its own record has further notes.", "DD-r²SCAN": 1.5, "HISS": 1.52}, {"member": "Hg_Al", "note": "Its own record has further notes.", "DD-r²SCAN": 1.3, "HISS": 1.34}, {"member": "Pb_Al", "DD-r²SCAN": 1.4, "r²SCAN": 1.23}, {"member": "Bi_Al", "note": "r²SCAN's rests on an extended curve.", "DD-r²SCAN": 1.69, "HISS": 1.67, "r²SCAN": 1.51}]}, {"quantity": "the classical barrier to capturing an electron, in eV, where the level is in the gap and the curves give one under 2.5", "methods_and_checks": ["DFT, in supercells of 120 to 224 sites, with the screened hybrid HSE06, r²SCAN with 1/ε∞ of exact exchange (DD-r²SCAN), the middle-range hybrid HISS and plain r²SCAN. Each has its own band edges and its own curves, along the line between the two charges' minima. A small v is a vacancy. These missed their lab check: half of 16 in HSE06 were 0.12 to 2.3 eV where the measured activation energy is under 0.09, so a high one doesn't show that the real capture is slow."], "members": [{"member": "v_Al", "note": "Its own record has further notes. HSE06's is not found, as the level stops moving. In HSE06 the carrier moves to other atoms on the way to the conduction band, and the curves follow it."}, {"member": "Li_Al", "note": "Its own record has further notes. HSE06's is 0.2 to 0.4, by where the extension begins."}, {"member": "Be_Al", "note": "HSE06's is over 2.5."}, {"member": "C_Al", "note": "Its own record has further notes. In C_Al(0), C has left its site. In C_Al(-1), C has left its site.", "r²SCAN": 0.01}, {"member": "Na_Al", "note": "Its own record has further notes. HSE06's is over 2.5."}, {"member": "Mg_Al", "note": "HSE06's is over 2.5."}, {"member": "P_Al", "note": "Its own record has further notes. HSE06's, DD-r²SCAN's, HISS's and r²SCAN's rest on an extended curve."}, {"member": "Ca_Al", "note": "HSE06's is over 2.5."}, {"member": "Sc_Al", "note": "HISS's and r²SCAN's rest on an extended curve.", "DD-r²SCAN": 0.02, "HISS": 0.0}, {"member": "V_Al"}, {"member": "Cr_Al", "note": "HSE06's, DD-r²SCAN's, HISS's and r²SCAN's rest on an extended curve.", "r²SCAN": 0.0}, {"member": "Mn_Al", "note": "Its own record has further notes."}, {"member": "Fe_Al", "note": "HSE06's and r²SCAN's rest on an extended curve."}, {"member": "Ni_Al", "note": "Its own record has further notes. HSE06's is over 2.5."}, {"member": "Cu_Al", "note": "HSE06's is over 2.5."}, {"member": "Zn_Al", "note": "Its own record has further notes. HSE06's is over 2.5."}, {"member": "Ga_Al", "note": "-1 is never the stable charge. HSE06's, DD-r²SCAN's, HISS's and r²SCAN's rest on an extended curve."}, {"member": "Ge_Al", "note": "0 is never the stable charge."}, {"member": "As_Al", "note": "Its own record has further notes. DD-r²SCAN's rests on an extended curve.", "DD-r²SCAN": 0.01, "HISS": 0.0, "r²SCAN": 0.02}, {"member": "Zr_Al", "DD-r²SCAN": 0.06, "HISS": 0.01, "r²SCAN": 0.06}, {"member": "Nb_Al"}, {"member": "Mo_Al", "note": "Its own record has further notes. HSE06's, DD-r²SCAN's, HISS's and r²SCAN's rest on an extended curve.", "r²SCAN": 0.0}, {"member": "Tc_Al"}, {"member": "Ru_Al"}, {"member": "Rh_Al", "note": "HSE06's, DD-r²SCAN's, HISS's and r²SCAN's rest on an extended curve."}, {"member": "Pd_Al", "note": "Its own record has further notes."}, {"member": "Ag_Al", "note": "Its own record has further notes. HSE06's is over 2.5."}, {"member": "Cd_Al", "note": "Its own record has further notes. HSE06's is over 2.5."}, {"member": "In_Al", "note": "-1 is never the stable charge. HSE06's, DD-r²SCAN's, HISS's and r²SCAN's rest on an extended curve.", "DD-r²SCAN": 0.01, "HISS": 0.05}, {"member": "Sn_Al", "note": "0 is never the stable charge.", "r²SCAN": 0.09}, {"member": "Sb_Al", "note": "HSE06's and r²SCAN's rest on an extended curve.", "DD-r²SCAN": 0.0, "HISS": 0.0, "r²SCAN": 0.08}, {"member": "Hf_Al", "note": "Its own record has further notes."}, {"member": "Ta_Al", "r²SCAN": 0.0}, {"member": "W_Al", "note": "Its own record has further notes. ", "DD-r²SCAN": 0.08, "HISS": 0.02, "r²SCAN": 0.05}, {"member": "Re_Al", "note": "Its own record has further notes. r²SCAN's rests on an extended curve."}, {"member": "Os_Al"}, {"member": "Ir_Al", "note": "Its own record has further notes. HSE06's, DD-r²SCAN's, HISS's and r²SCAN's rest on an extended curve.", "HISS": 0.04, "r²SCAN": 0.01}, {"member": "Pt_Al"}, {"member": "Au_Al", "note": "Its own record has further notes. HSE06's and r²SCAN's rest on an extended curve."}, {"member": "Hg_Al", "note": "Its own record has further notes. HSE06's is over 2.5."}, {"member": "Pb_Al"}, {"member": "Bi_Al", "note": "DD-r²SCAN's and r²SCAN's rest on an extended curve.", "DD-r²SCAN": 0.02, "HISS": 0.0, "r²SCAN": 0.07}]}, {"quantity": "the classical barrier to capturing a hole, in eV, where the level is in the gap and the curves give one under 2.5", "methods_and_checks": ["DFT, in supercells of 120 to 224 sites, with the screened hybrid HSE06, r²SCAN with 1/ε∞ of exact exchange (DD-r²SCAN), the middle-range hybrid HISS and plain r²SCAN. Each has its own band edges and its own curves, along the line between the two charges' minima. A small v is a vacancy. These missed their lab check: half of 16 in HSE06 were 0.12 to 2.3 eV where the measured activation energy is under 0.09, so a high one doesn't show that the real capture is slow."], "members": [{"member": "v_Al", "note": "Its own record has further notes. HSE06's, DD-r²SCAN's, HISS's and r²SCAN's rest on an extended curve.", "HISS": 0.05, "r²SCAN": 0.02}, {"member": "Li_Al", "note": "Its own record has further notes. HSE06's rests on an extended curve."}, {"member": "Be_Al", "note": "HSE06's, DD-r²SCAN's, HISS's and r²SCAN's rest on an extended curve.", "HISS": 0.01, "r²SCAN": 0.02}, {"member": "C_Al", "note": "Its own record has further notes. In C_Al(0), C has left its site. In C_Al(-1), C has left its site. r²SCAN's rests on an extended curve."}, {"member": "Na_Al", "note": "Its own record has further notes. HSE06's, DD-r²SCAN's, HISS's and r²SCAN's rest on an extended curve.", "HISS": 0.0, "r²SCAN": 0.0}, {"member": "Mg_Al", "note": "HSE06's, DD-r²SCAN's, HISS's and r²SCAN's rest on an extended curve.", "DD-r²SCAN": 0.01, "HISS": 0.02, "r²SCAN": 0.03}, {"member": "P_Al", "note": "Its own record has further notes. HSE06's is not found, as the level stops moving."}, {"member": "Ca_Al", "note": "HSE06's, DD-r²SCAN's, HISS's and r²SCAN's rest on an extended curve.", "DD-r²SCAN": 0.08, "HISS": 0.0, "r²SCAN": 0.01}, {"member": "Sc_Al", "note": "HSE06's is over 2.5."}, {"member": "V_Al", "note": "HSE06's is over 2.5."}, {"member": "Cr_Al", "note": "HSE06's is over 2.5."}, {"member": "Mn_Al", "note": "Its own record has further notes. HSE06's, DD-r²SCAN's, HISS's and r²SCAN's rest on an extended curve."}, {"member": "Fe_Al"}, {"member": "Ni_Al", "note": "Its own record has further notes. HSE06's, DD-r²SCAN's, HISS's and r²SCAN's rest on an extended curve."}, {"member": "Cu_Al"}, {"member": "Zn_Al", "note": "Its own record has further notes. HSE06's, HISS's and r²SCAN's rest on an extended curve.", "HISS": 0.01, "r²SCAN": 0.0}, {"member": "Ga_Al", "note": "-1 is never the stable charge. HSE06's is over 2.5."}, {"member": "Ge_Al", "note": "0 is never the stable charge. HSE06's is over 2.5."}, {"member": "As_Al", "note": "Its own record has further notes. HSE06's is not found, as the level stops moving."}, {"member": "Zr_Al", "note": "HSE06's is over 2.5."}, {"member": "Nb_Al", "note": "HSE06's is over 2.5."}, {"member": "Mo_Al", "note": "Its own record has further notes. HSE06's is over 2.5."}, {"member": "Tc_Al", "note": "HSE06's is over 2.5."}, {"member": "Ru_Al", "note": "HSE06's and r²SCAN's rest on an extended curve."}, {"member": "Rh_Al", "note": "HSE06's is over 2.5."}, {"member": "Pd_Al", "note": "Its own record has further notes. HSE06's, DD-r²SCAN's, HISS's and r²SCAN's rest on an extended curve."}, {"member": "Ag_Al", "note": "Its own record has further notes."}, {"member": "Cd_Al", "note": "Its own record has further notes. HSE06's, HISS's and r²SCAN's rest on an extended curve.", "r²SCAN": 0.03}, {"member": "In_Al", "note": "-1 is never the stable charge. HSE06's is over 2.5."}, {"member": "Sn_Al", "note": "0 is never the stable charge. HSE06's is over 2.5."}, {"member": "Sb_Al", "note": "HSE06's is over 2.5."}, {"member": "Hf_Al", "note": "Its own record has further notes. HSE06's is over 2.5."}, {"member": "Ta_Al", "note": "HSE06's is over 2.5."}, {"member": "W_Al", "note": "Its own record has further notes. HSE06's is over 2.5."}, {"member": "Re_Al", "note": "Its own record has further notes. HSE06's is over 2.5."}, {"member": "Os_Al", "note": "HSE06's is over 2.5. r²SCAN's rests on an extended curve."}, {"member": "Ir_Al", "note": "Its own record has further notes. HSE06's is over 2.5."}, {"member": "Pt_Al", "note": "HSE06's, DD-r²SCAN's, HISS's and r²SCAN's rest on an extended curve."}, {"member": "Au_Al", "note": "Its own record has further notes."}, {"member": "Hg_Al", "note": "Its own record has further notes. HSE06's, DD-r²SCAN's, HISS's and r²SCAN's rest on an extended curve.", "r²SCAN": 0.05}, {"member": "Pb_Al"}, {"member": "Bi_Al", "note": "HSE06's is over 2.5."}]}]}